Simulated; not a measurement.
{"formula": "MgGeN2", "space_group": "Pna2_1", "property": "point defect", "of": {"defect": "O on N's site", "site": ["N", "4a", 0.0598, 0.6066, 0.3673]}, "method": {"name": "r²SCAN supercell at one k-point, searched from several starting structures in PBEsol, corrected for its size, and set against HSE06's band edges", "program": "VASP 6.6.1, with our DFT code for the band edges and the permittivity, and pydefect 0.10.1 for the correction", "known_error": "Twenty donors' levels were 0.15 eV from measured ones on average, but the seven deeper than 0.1 eV were 0.4 off and the worst 1.4; formation energies were 0.5 eV off for Schottky and Frenkel pairs, nearly all in halides, and a like calculation of neutral oxygen vacancies was 0.8 eV off."}, "notes": ["Charges from +1 to −1 were calculated, in a supercell of 64 atoms whose images lie 10.0 Å apart. There, at one mean-value k-point, away from Γ, VASP relaxed eleven defect structures with PBEsol, and then, with r²SCAN, the best at each charge that the defect held. A relaxation stops, often at its first step in the second functional, once it is predicted to gain under 4 meV more in the first or 8 meV in the second, and that gain is counted. One that runs out of steps may have up to 50 meV left. The size correction (after Kumagai and Oba) uses a static permittivity of 8.0 to 9.4 by axis. Of two sites it is on the one that is lowest at a charge of +1, by 0.05 eV in PBEsol. Its other charges were started only there, and on another site its levels may differ.", "The remaining notes are on the crystal's structure and ground state.", "The gap in r²SCAN is typically 20 to 30% too narrow, by our tests."], "caution": "Some of these results are doubtful; see the notes after them.", "values": {"host_band_gap_eV": 4.14, "stable_charges": null, "transition_levels": [{"charges": "+1/0", "above_valence_band_eV": null, "below_conduction_band_eV": null}, {"charges": "0/-1", "above_valence_band_eV": null, "below_conduction_band_eV": null}], "formation_energy_with_fermi_level_at_valence_band_top_eV": {"+1": -0.7, "0": null, "-1": 6.8}, "formation_energy_with_fermi_level_in_mid_gap_eV": 1.37, "growth_for_these_energies": {"favours_the_defect": "most", "chemical_potentials_from_elements_at_0_K_eV": {"O": -5.07, "N": -1.03}, "in_equilibrium_with": ["elemental Ge", "N₂ gas at 1000 K and 1 bar", "solid MgO from the Materials Project"]}, "unpaired_electrons": {"+1": 0, "0": 1, "-1": 0}}, "structure": {"cell": {"a": 5.497, "b": 6.606, "c": 5.171}, "sites": [["Mg", "4a", 0.0849, 0.1234, 0], ["Ge", "4a", 0.0736, 0.6258, 0.0078], ["N", "4a", 0.0598, 0.6066, 0.3673], ["N", "4a", 0.1006, 0.1439, 0.406]], "relaxed_in": "r²SCAN", "starting_structure": "a calculated one from the Materials Project"}, "ground_state": {"method": "r²SCAN", "program": "our DFT code", "energy_above_hull_meV_per_atom": 0, "magnetic_order": "none"}, "notes_on_the_results": {"notes": ["Aligned by the mean electrostatic potential, HSE06's valence-band top lies 0.58 eV below r²SCAN's, and its conduction-band bottom 0.18 eV above r²SCAN's, whose gap is 3.38 eV with the supercell's settings. Unless it is said below, a deep level stays put while those edges move, so its depth changes by that edge's shift.", "The charges' crossing (+1/−1) lies 3.75 eV above the valence-band top.", "At a charge of +1, it has 2 Ge at 1.94 Å and 2 Mg at 2.09 Å, where N had 2 Ge at 1.86 Å and 2 Mg at 2.07 Å. At a charge of −1, it has 1 Ge at 1.78 Å and 2 Mg at 1.89 to 1.95 Å, where N had 2 Ge at 1.86 Å and 2 Mg at 2.07 Å, and lies 1.1 Å off the site. At a charge of 0 the defect has the localised electron. 38% of its orbital is on one Ge, with 17% on one O and 29% in all on three N nearby. The Ge's 3 bonds to N, of 1.85 Å, lengthen by 0.06 Å, and its bond to O, of 1.93 Å, lengthens by 0.46 Å.", "The following capture's numbers are only for information, and aren't settled, since the energy of one of its two charges isn't. At a charge of 0 the defect can capture a hole from the valence-band top, which frees 3.53 eV. The atoms then move, by 2.5 amu^½ Å in mass-weighted distance, and give 1.56 eV to phonons, so the emission peaks at 1.97 eV. Of that relaxation, 0.20 eV is the correction for the cell's size, mostly for the ions' polarisation beyond it. The motion and its forces are only those within the cell. By the forces that set off that motion, the phonons' mean energy is 55 meV, and so the Huang–Rhys factor is 28. That makes the band 0.69 eV wide at half its height in the cold, and 0.78 eV at 300 K. The two states' parabolas cross 0.62 eV up, which is the classical barrier to capture without light. Any error in HSE06's gap passes into these energies.", "At a charge of 0 the electron is loosely trapped. In our tests such ones came out up to 1.1 eV deeper than in HSE06, so that charge's energy and levels aren't settled.", "These numbers aren't settled, and are only for information. The charges that came out stable are +1, 0 and −1. With the Fermi level at the valence-band top, the formation energy came out at 2.83 eV at a charge of 0. A localised carrier's energy is from an orbital of the distorted cell without it, and moves with its band edge from r²SCAN to HSE06. Counted from the valence-band top, the runs put the level (+1/0) at 3.53 eV and the level (0/−1) at 3.96 eV.", "N₂ and O₂ are taken as no richer than at 1000 K and 1 bar, and all else is at 0 K. With the Fermi level less than 0.70 eV above the valence-band top its energy is below zero, so it would form until it had pushed the Fermi level back.", "Only the nearest neighbours are listed, so longer bonds may be left out. HSE06 often makes so wide a gap too narrow, by a few tenths of an eV or, in the widest, by over 2 eV, so levels may lie further from one edge or both than is given, and one just inside the true gap may be missed. The edges' error also passes into the formation energies of charged states, and of those with a shallow or localised carrier.", "The remaining notes are on the crystal's structure and ground state.", "An estimate puts this formula's other structure higher. It rests on a stored DFT result in our DFT code's r²SCAN+rVV10, shifted by a fit to the scale of our DFT code's r²SCAN. Only the shift depends on a structure that a learned potential relaxed."]}, "run_times": {"this_property": ["Our DFT code, r²SCAN single point (16 atoms, 54 k-points): 16 s on 4 vCPUs (AMD EPYC).", "Our DFT code, HSE06 single point with band energies (16 atoms, 36 k-points, bands at 1 k-point): 32 s on 16 vCPUs (Intel Xeon).", "Our DFT code, r²SCAN single point with band energies (16 atoms, 108 k-points, bands at 4 k-points): 24 s on 4 vCPUs (AMD EPYC).", "Our DFT code, r²SCAN DFPT Γ-point phonons, permittivity and Born charges with their ground state (16 atoms, 54 k-points, 54-point k-mesh for the density and further k-points of its own for the field's response): 37 s on 16 vCPUs (AMD EPYC).", "pydefect, finite-size charge corrections, 13 runs: 2 to 3 s each on 4 vCPUs (Intel Xeon), summing to 27 s.", "Its runs, timed or not, include those on the perfect crystal, and any on an element, but not those behind its hull of competing phases."]}}